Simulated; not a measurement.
{"formula": "C9H15NO2", "space_group": "P1", "property": "band gap", "method": {"name": "HSE06, without phonons or spin–orbit coupling, but for the values that name the coupling", "program": "dft", "known_error": "In our tests on crystals of molecules or rare-gas atoms, HSE06's gap was 2 to 4.6 eV narrower than our G₀W₀'s and 3.8 narrower than one measured band gap, though 0.3 above one edge of absorption."}, "notes": ["Coordinates of k are in the reciprocal axes of the conventional cell."], "values": {"band_gap_eV": 5.25, "gap_type": "direct", "valence_top_at": "zone-boundary point k = (0.5, −0.5, 0)", "conduction_bottom_at": "zone-boundary point k = (0.5, −0.5, 0)", "least_direct_gap_eV": 5.25, "band_gap_with_spin_orbit_eV": 5.25}, "structure": {"cell": {"a": 4.875, "b": 9.853, "c": 9.69, "alpha": 97.79, "beta": 99.53, "gamma": 102.51}, "sites": [["C", "1a", 0, 0, 0], ["C", "1a", 0.0272, 0.1412, 0.4028], ["C", "1a", 0.2092, 0.2349, 0.5405], ["C", "1a", 0.2427, 0.0121, 0.6296], ["C", "1a", 0.2356, 0.2931, 0.0193], ["C", "1a", 0.2933, 0.5722, 0.6017], ["C", "1a", 0.3234, 0.4783, 0.4688], ["C", "1a", 0.3247, 0.0497, 0.0456], ["C", "1a", 0.4384, 0.3528, 0.5092], ["C", "1a", 0.4354, 0.2076, 0.0759], ["C", "1a", 0.5219, 0.5636, 0.3884], ["C", "1a", 0.8223, 0.0174, 0.4331], ["C", "1a", 0.9196, 0.7673, 0.1775], ["C", "1a", 0.8553, 0.5905, 0.9556], ["C", "1a", 0.8992, 0.8429, 0.9365], ["C", "1a", 0.9536, 0.9377, 0.5375], ["C", "1a", 0.9928, 0.7421, 0.0308], ["C", "1a", 0.9961, 0.2159, 0.8963], ["H", "1a", 0.0703, 0.282, 0.6002], ["H", "1a", 0.1111, 0.4378, 0.3984], ["H", "1a", 0.1761, 0.0991, 0.3454], ["H", "1a", 0.1568, 0.5133, 0.6634], ["H", "1a", 0.1301, 0.3232, 0.1066], ["H", "1a", 0.2054, 0.6606, 0.5757], ["H", "1a", 0.2266, 0.7584, 0.045], ["H", "1a", 0.3554, 0.3902, 0.994], ["H", "1a", 0.4078, 0.0077, 0.1382], ["H", "1a", 0.4505, 0.657, 0.3638], ["H", "1a", 0.4174, 0.0113, 0.9567], ["H", "1a", 0.5045, 0.6176, 0.6706], ["H", "1a", 0.5338, 0.3082, 0.4243], ["H", "1a", 0.5368, 0.5005, 0.2893], ["H", "1a", 0.5432, 0.1964, 0.6925], ["H", "1a", 0.611, 0.3919, 0.6037], ["H", "1a", 0.7387, 0.5999, 0.4536], ["H", "1a", 0.691, 0.7628, 0.1695], ["H", "1a", 0.6213, 0.5728, 0.932], ["H", "1a", 0.6638, 0.8154, 0.9077], ["H", "1a", 0.719, 0.0266, 0.8155], ["H", "1a", 0.8013, 0.9024, 0.6043], ["H", "1a", 0.9119, 0.1996, 0.336], ["H", "1a", 0.9692, 0.6865, 0.2377], ["H", "1a", 0.9024, 0.0223, 0.0923], ["H", "1a", 1.0427, 0.8696, 0.2392], ["H", "1a", 0.9807, 0.8411, 0.4764], ["H", "1a", 0.9086, 0.5145, 0.0213], ["H", "1a", 0.9773, 0.8268, 0.8371], ["H", "1a", 0.9229, 0.5665, 0.8551], ["O", "1a", 0.3743, 0.9447, 0.7049], ["O", "1a", 0.569, 0.98, 0.3771], ["O", "1a", 0.6765, 0.2655, 0.1426], ["O", "1a", 0.8932, 0.2798, 0.807], ["N", "1a", 0.3463, 0.1487, 0.6279], ["N", "1a", 0.9005, 0.0772, 0.891]], "relaxed_in": "r²SCAN+rVV10", "starting_structure": "a measured one from the Crystallography Open Database"}, "ground_state": {"method": "r²SCAN+rVV10", "program": "dft", "energy_above_hull_meV_per_atom": 107, "band_gap_eV": 3.9, "magnetic_order": "none"}, "notes_on_the_results": {"notes": ["The conduction bands are as low at the zone-boundary point k = (0.5, 0, 0), to within 0.01 eV.", "Spin–orbit coupling doesn't change the gap in r²SCAN on this structure, and so is taken not to change HSE06's.", "The remaining notes are on the crystal's structure and ground state.", "Its volume ends 9% smaller than in the measured structure from which it began. The calculation leaves out thermal and zero-point expansion."]}, "run_times": {"this_property": ["HSE06 single point with band energies (54 atoms, 16 k-points, bands at 4 k-points): 33 s on 16 vCPUs (AMD EPYC).", "r²SCAN single point, 2 runs (54 atoms): 9 s (20 k-points) and 33 s (96 k-points) on 16 vCPUs (AMD EPYC).", "r²SCAN single point with band energies, 2 runs (54 atoms, 20 k-points): 20 s (bands at 33 k-points) and 34 s (bands at 114 k-points) on 16 vCPUs (AMD EPYC).", "r²SCAN+SOC single point with band energies (54 atoms, 20 k-points, with a search for the band edges over many further k-points): 90 s on 16 vCPUs (AMD EPYC).", "Together these used 58 vCPU-minutes.", "Of these, the runs added for a study of the band edges with spin–orbit coupling (methods run: r²SCAN, r²SCAN+SOC) used 50 vCPU-minutes.", "A calculation may also rest on runs that weren't added for it."]}}